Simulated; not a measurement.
{"formula": "BeS", "space_group": "F-43m", "property": "the band gap in LAK, TASK, mTASK or HLE17, semilocal stand-ins for a hybrid", "method": {"name": "a meta-GGA made for gaps, starting from the crystal as relaxed in r²SCAN", "program": "VASP 6.6.1", "settings": {"functional": "mTASK"}, "run_in": "mTASK", "in_general": "Each meta-GGA is self-consistent on the ground state's structure and magnetic order, without spin–orbit coupling. In our tests against measured gaps, mean errors for s–p semiconductors and wide-gap insulators were: TASK +0.1 and −0.5 eV, mTASK +0.4 and +0.5, LAK −0.2 and −2.4, HLE17 −0.3 and −1.7, and r²SCAN −0.6 and −2.5. All were low for oxides with empty d shells, and TASK averaged −0.7 in oxides and fluorides. VASP gives the levels, and our own scripts find the band edges. Any check in GPAW calls Libxc through a wrapper of our own for LAK and HLE17, and makes some of its PAW files afresh."}, "values": {"band_gap_in_mTASK_in_eV": 4.83, "excess_of_the_least_direct_gap_over_the_band_gap_in_mTASK_in_eV": 2.78}, "structure": {"cell": {"a": 4.869}, "sites": [["Be", "4a", 0, 0, 0], ["S", "4c", 0.25, 0.25, 0.25]], "relaxed_in": "r²SCAN", "starting_structure": "a measured one from the Crystallography Open Database"}, "notes_on_the_results": {"notes": ["Band gap in mTASK, by VASP, on the structure that r²SCAN gave: 4.83 eV, indirect, from Γ to X. The least direct gap is 7.62 eV, at X.", "Band gap in r²SCAN itself, by our DFT code in the ground state: 3.59 eV, indirect, from Γ to X."]}, "run_times": {"this_calculation": ["VASP, mTASK ground state and band-edge search (2 atoms, 7×7×7 k-mesh): 23 s on 16 vCPUs (Intel Xeon)."]}}